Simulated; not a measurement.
{"formula": "FrIBr6", "space_group": "C2/m", "property": "refractive index and optical absorption", "method": {"name": "r²SCAN+rVV10 by independent particles, moved to HSE06's gap, without excitons, local fields, phonons or spin–orbit coupling", "program": "dft", "known_error": "In our tests on 54 crystals with direct gaps over 1.2 eV, it missed the refractive index measured below the gap by 3% on average, while Abbe numbers were about a quarter too high, and absorption near the edge was often only half the measured."}, "notes": ["Local fields, which are strong in a molecule or a molecular ion, would lower the index most along its bonds, and can halve the birefringence. If p, d or f levels of I form a band edge, spin–orbit coupling mixes them, which can brighten a weak or forbidden transition, though not one that parity forbids, and can shrink the spread between polarisations.", "The onsets share the error of HSE06's gap. In our tests on 150 semiconductors to which it gave 1 to 4 eV, HSE06 missed the measured gap by 0.3 eV on average, and was up to about 1 eV too narrow in ionic ones.", "Coordinates of k are in the reciprocal axes of the conventional cell.", "The remaining notes are on the crystal's structure and ground state.", "Nearly all the compounds of Fr from which the hull is built are copies of like elements' compounds, so a missing competing phase is likelier than usual.", "The gap of a halide in r²SCAN+rVV10 is typically 25 to 35% too narrow, by our tests.", "With spin–orbit coupling a gap in r²SCAN+rVV10 is usually too narrow, so it needn't be nearer the real one than the gap without."], "caution": "Some of these results are doubtful; see the notes after them.", "structure": {"cell": {"a": 9.073, "b": 11.287, "c": 6.41, "beta": 106.22}, "sites": [["Fr", "2a", 0, 0, 0], ["I", "2d", 0, 0.5, 0.5], ["Br", "4i", 0.2249, 0, 0.5818], ["Br", "8j", 0.1653, 0.3072, 0.86]], "relaxed_in": "r²SCAN+rVV10", "starting_structure": "a guess, made by putting other elements into another crystal's structure, with its cell estimated from like compounds, by learned potentials and a fit to DFT's volumes"}, "values": {"refractive_index_at_long_wavelengths": 2.41, "electronic_permittivity": 5.86, "refractive_index_at_589_nm": 3.72, "refractive_index_at_589_nm_by_polarisation": {"at 29° from a": 2.35, "along b": 3.9, "at 45° from c": 4.91}, "birefringence_at_long_wavelengths": 0.595, "birefringence_at_589_nm": 2.559, "abbe_number": null, "onset_of_direct_absorption_at_1_per_μm_eV": 1.88, "onset_above_band_gap_eV": 0.03, "onset_of_direct_absorption_at_10_per_μm_eV": 2.01, "direct_absorption_at_589_nm_per_μm": 27, "efficiency_of_an_ideal_solar_cell_0.5_μm_thick_by_direct_absorption_percent": 25.0}, "ground_state": {"method": "r²SCAN+rVV10", "program": "dft", "energy_above_hull_meV_per_atom": 57, "magnetic_order": "none"}, "notes_on_the_results": {"notes": ["Every transition is moved up by 0.70 eV, which makes the least direct gap 1.85 eV, as in HSE06. That is also its band gap.", "The transition across r²SCAN+rVV10's least direct gap, at the zone-boundary point k = (0, 1, 0), is weak: its Kane energy 2|p|²/m is 0.91 eV, as a mean over polarisations. The first transition at that point whose mean Kane energy is 1 eV or more lies 0.11 eV higher.", "Some polarisation reaches 1 per μm at 1.85 eV, and at 2.93 eV all of them do, a spread of 1.08 eV. The first polarisation lies along b and the last at 29° from a, 90° apart.", "Up to 9 eV, the mean ε₂, smoothed by 0.1 eV, has peaks of 12 at 2.2 eV, 11 at 3.9 eV, 2.1 at 7.9 eV and 3.5 at 8.9 eV.", "Light of 589 nm lies above the direct gap, so the index there is the real part of a complex one, which we haven't tested and which can change fast with the wavelength. The mean index doesn't rise from 656 nm to 486, where it is 3.33 and 1.74, so it has no Abbe number.", "The mean indices, the absorption, its onsets and the efficiency are from n and k averaged over the three principal polarisations, whose permittivities are the eigenvalues of the complex tensor. The electronic permittivity is the mean of those eigenvalues in the static limit, and so needn't be the mean index squared. At 589 nm the three polarisations have indices of 2.36, 3.90 and 4.91, and coefficients 4πk/λ of 0.08, 34 and 45 per μm. The onsets that are given for single polarisations are for linear ones, which needn't be these. Where the polarisations differ much, a real film or powder can be far from their mean, depending on its grains' size and orientation.", "Sunlight (AM1.5G) offers 18.1 mA/cm² above the band gap of 1.85 eV, of which a film 500 nm thick on a mirror, with no reflection at its front, absorbs 17.5. With only the radiative loss of a perfect absorber with that gap, a film's efficiency would be 25.0%.", "Spin–orbit coupling, which is left out, narrows the least direct gap by 0.14 eV, and may move the onsets by as much."]}, "run_times": {"this_property": ["HSE06 single point with band energies (8 atoms, 54 k-points, bands at 5 k-points): 25 s on 16 vCPUs (Intel Xeon).", "r²SCAN+rVV10 single point with independent-particle optics, 2 runs (8 atoms, 60 k-points): 41 s (1 k-point for the optics, 15 empty bands) and 13 min (54 empty bands, k·p interpolation between the k-points) on 4 vCPUs (Intel Xeon).", "Together these used 62 vCPU-minutes."]}}